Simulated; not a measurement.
{"formula": "GaAlSe3", "space_group": "Cc", "property": "surface energy and band edges", "of": {"face": "(0 1 0)", "termination": "half a plane of Ga2Se2, with AlSe2 at 1.91 Å beneath it as cut"}, "method": {"name": "r²SCAN+rVV10 on a slab, with HSE06 for the band edges that are marked so", "program": "dft", "known_error": "In our tests on ten faces, ionisation energies were on average 0.4 eV off in HSE06 and 0.8 in r²SCAN, and up to 1.1 and 1.7 too low (MgO), and seven faces' affinities 0.3 and 0.4 eV off on average, and up to 0.9 and 1.2; the surface energy is untested."}, "notes": ["The cut leaves half of one plane on each side, and a face that ends in a whole plane can have very different values.", "The cut breaks 9.5 Ga–Se (2.45 to 2.46 Å) and 4.8 Al–Se (2.43 Å) bonds per nm², for the two new faces together.", "The slab is bare and stoichiometric. A learned potential (PET-OMat) chose its cut and starting positions, from which r²SCAN+rVV10 relaxed it, with its middle held. A reconstruction may have been missed.", "The remaining notes are on the crystal's structure and ground state.", "The gap in r²SCAN+rVV10 is typically 20 to 30% too narrow, by our tests."], "caution": "Some of these results are doubtful; see the notes after them.", "structure": {"cell": {"a": 6.671, "b": 11.716, "c": 6.65, "beta": 108.49}, "sites": [["Ga", "4a", 0, 0.2474, 0], ["Al", "4a", 0.0306, 0.4149, 0.5039], ["Se", "4a", 0.3705, 0.0779, 0.6206], ["Se", "4a", 0.3886, 0.2572, 0.1124], ["Se", "4a", 0.3965, 0.4163, 0.6419]], "relaxed_in": "r²SCAN+rVV10", "starting_structure": "a calculated one, made by putting other elements into a structure from the Materials Project or the Crystallography Open Database and relaxing it with the learned potential PET-OMat", "slab": {"atoms": 40, "thickness_A": 23.4, "surface_cell": {"a": 6.65, "b": 6.67, "gamma": 108.5}}}, "values": {"surface_energy_J_per_m2": 0.6, "ionisation_energy_eV": 6.34, "electron_affinity_eV": 4.36, "ionisation_energy_hse06_eV": 6.68, "electron_affinity_hse06_eV": 4.16, "gap_at_face_eV": 1.99, "tensile_surface_stress_averaged_over_directions_N_per_m": 0.2, "outer_atoms_move_out_from_slab_middle_A": {"Se": -0.15, "Ga": -1.14}}, "ground_state": {"method": "r²SCAN+rVV10", "program": "dft", "energy_above_hull_meV_per_atom": 5, "magnetic_order": "none"}, "notes_on_the_results": {"notes": ["Relaxing forms new Al–Se bonds of 2.36 Å in place of severed ones.", "It moves Se atoms by up to 2.0 Å, so the values are of a face that has rearranged, and may no longer end as it was cut.", "Another cut of this face gives 0.58 J/m²."]}, "run_times": {"this_property": ["The learned potential PET-OMat, first guess at the structure, which DFT may not use (10 atoms): 8 s on 4 vCPUs (Intel Xeon).", "The learned potential PET-OMat, screening and relaxations of candidate slabs, 4 runs (at most 128 atoms): from 44 s (1 face) to 6.3 min (15 faces) on 16 vCPUs (AMD EPYC), summing to 14 min.", "r²SCAN+rVV10 single point, 20 runs: from 15 s (40 atoms, 12 k-points, cell with vacuum) to 5.2 min (80 atoms, 45 k-points, cell with vacuum) on 16 vCPUs (AMD EPYC), summing to 27 min.", "r²SCAN+rVV10 single point, 6 runs: from 14 s (10 atoms, 64 k-points) to 28 s (30 atoms, 4 k-points, cell with vacuum) on 4 vCPUs (AMD EPYC), summing to 2.0 min.", "r²SCAN+rVV10 relaxation in a fixed cell, 7 runs (cell with vacuum): from 29 s (30 atoms, 9 k-points, 5 steps) to 2.4 min (40 atoms, 36 k-points, 6 steps) on 16 vCPUs (AMD EPYC), summing to 7.1 min.", "r²SCAN+rVV10 single point with band energies, 3 runs (40 atoms, bands at 20 k-points, cell with vacuum): from 53 s (12 k-points) to 2.1 min (81 k-points) on 16 vCPUs (AMD EPYC), summing to 4.3 min.", "r²SCAN+rVV10 single point with band energies, 2 runs (10 atoms, bands at 1 k-point): 10 s (30 k-points) and 11 s (36 k-points) on 4 vCPUs (AMD EPYC).", "HSE06 single point with band energies (10 atoms, 36 k-points, bands at 2 k-points): 21 s on 16 vCPUs (AMD EPYC).", "HSE06 single point, 3 runs (30 atoms, cell with vacuum): from 36 s (4 k-points) to 2.6 min (12 k-points) on 16 vCPUs (AMD EPYC), summing to 3.8 min.", "Together these used 15 vCPU-hours.", "These runs were for 7 cuts of its faces together."]}}